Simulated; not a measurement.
{"formula": "Sr8GaAl2", "space_group": "C2/m", "property": "relaxed structure and formation energy", "method": {"name": "r²SCAN", "program": "dft", "known_error": "On alloys and other crystals with few anions or none in our tests, it missed measured formation enthalpies by 0.05 eV per atom and volumes by 1.5% on average. Its competing phases and elements may have used any of our builds. Put on one zero, their energies agreed within 0.13 meV per atom in nine of ten, but about one magnetic run in fifty ended in another state."}, "notes": ["A learned potential took the relaxation's first steps, and DFT finished it. No distortion of lower symmetry was looked for, except any that an order of spins or orbitals brings, so the crystal may be unstable against one.", "The hull is built from a list of measured and predicted phases of these elements, in the same method. Most of those were relaxed by a learned potential and then loosely by DFT, which in a few left the potential's cell as it was.", "The states at the Fermi level are averaged over about 0.1 eV.", "A label such as Sr1 counts that element's sites, in the structure's order.", "The formation energy is relative to fcc Sr (ferromagnetic in r²SCAN, unlike the real metal; the moments lower that metal by about 8 meV per Sr atom), α-Ga and fcc Al.", "Our list of phases has no other structure of this formula, so none was compared."], "caution": "Some of these results are doubtful; see the notes after them.", "structure": {"cell": {"a": 20.214, "b": 5.733, "c": 7.932, "beta": 109.2}, "sites": [["Sr", "4i", 0.0965, 0, 0.4373], ["Sr", "4i", 0.1637, 0, 0.958], ["Sr", "4i", 0.2939, 0, 0.6937], ["Sr", "4i", 0.472, 0, 0.2064], ["Ga", "2a", 0, 0, 0], ["Al", "4i", 0.3191, 0, 0.3002]], "relaxed_in": "r²SCAN", "before_relaxation": {"source": "a calculated one from the Alexandria database", "space_group": "C2/m", "cell": {"a": 20.076, "b": 5.754, "c": 7.981, "beta": 109.49}, "sites": [["Sr", "4i", 0.0966, 0, 0.4417], ["Sr", "4i", 0.1654, 0, 0.9583], ["Sr", "4i", 0.2967, 0, 0.6942], ["Sr", "4i", 0.4718, 0, 0.2085], ["Ga", "2a", 0, 0, 0], ["Al", "4i", 0.3193, 0, 0.3017]]}}, "values": {"formation_energy_eV_per_atom": -0.166, "energy_above_hull_meV_per_atom": 23, "cohesive_energy_eV_per_atom": 2.38, "band_gap_eV": 0.0, "states_at_fermi_level_per_eV_per_atom": 0.31, "unenhanced_sommerfeld_coefficient_mJ_per_K2_per_mol_of_atoms": 0.72, "density_g_per_cm3": 3.15, "volume_Å3_per_atom": 39.46, "magnetic_order": "ferromagnetic", "kind_of_order_is_decided_in_this_method": false, "net_moment_μB_per_formula_unit": 0.98, "dimensions_of_bonding": 3, "is_polar": false, "nearest_neighbours_Å": {"Sr–Al": 3.32, "Sr–Ga": 3.37}, "neighbours": {"Sr1": "1 Ga at 3.37 Å, 2 Al at 3.62 Å and 10 Sr at 3.84 to 4.55 Å", "Sr2": "3 Al (1 at 3.41 and 2 at 3.61 Å), 1 Ga at 3.43 Å and 6 Sr (1 at 3.87, 4 at 3.88 and 1 at 3.90 Å)", "Sr3": "3 Al (1 at 3.32 and 2 at 3.67 Å) and 8 Sr at 3.84 to 4.15 Å", "Sr4": "1 Al at 3.41 Å, 2 Ga at 3.44 Å and 10 Sr (5 at 3.80 to 3.88 and 5 at 4.42 to 4.55 Å)", "Ga": "8 Sr (2 at 3.37, 2 at 3.43 and 4 at 3.44 Å) [cube]", "Al": "9 Sr at 3.32 to 3.67 Å"}, "lowest_mixture_of_other_formulas": [{"formula": "Sr", "share_of_atoms": 0.416}, {"formula": "Sr8Al7", "space_group": "P2_13", "share_of_atoms": 0.39, "formation_energy_eV_per_atom": -0.244, "structure_is_from": "the Materials Project"}, {"formula": "Sr8Ga7", "space_group": "P2_13", "share_of_atoms": 0.195, "formation_energy_eV_per_atom": -0.481, "structure_is_from": "the Materials Project"}], "energy_above_that_mixture_meV_per_atom": 23}, "notes_on_the_results": {"notes": ["The magnetic order is undecided, since the lowest states are too close to rank with confidence. DFT often gives a metal weak moments that the real one lacks, so this one's may not be real."]}, "run_times": {"relaxation_and_ground_state": ["The learned potential PET-MAD, first guess at the structure, which DFT may not use (11 atoms): 13 s on 4 vCPUs (AMD EPYC).", "r²SCAN single point, 2 runs (11 atoms): 17 s (72 k-points, light settings) and 27 s (24 k-points, spin-polarised) on 4 vCPUs (AMD EPYC).", "r²SCAN single point, 9 runs (spin-polarised, light settings): from 10 s (11 atoms, 80 k-points) to 1.7 min (44 atoms, 36 k-points) on 16 vCPUs (AMD EPYC), summing to 4.5 min.", "r²SCAN relaxation, 4 runs (spin-polarised): from 34 s (11 atoms, 243 k-points, 2 steps) to 64 s (22 atoms, 120 k-points, 4 steps) on 16 vCPUs (AMD EPYC), summing to 2.8 min.", "r²SCAN single point with band energies, 2 runs (11 atoms, 240 k-points, spin-polarised): 40 s (bands at 180 k-points) and 50 s (bands at 28 k-points) on 16 vCPUs (AMD EPYC).", "Together these used 2.4 vCPU-hours."]}}